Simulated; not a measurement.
{"formula": "Ca5RhPd2", "space_group": "Pbam", "property": "orbital make-up of the electronic states", "method": {"name": "r²SCAN, with Löwdin's projections of the states", "program": "our DFT code", "known_error": "In our tests on 61 crystals, our DFT code and VASP agreed within 0.05 eV on a centre and 1 point on a share nine times in ten, but another choice of orbitals often changes a share by 10 to 60% of itself, and typically moves a centre by 0.1 eV, or by 0.3 for an early metal's d and 0.7 for a metal's p."}, "notes": ["Our DFT code projects the states on free atoms' orbitals, made orthogonal by Löwdin's method, and our own script averages over energy, so counts and shares are approximate.", "A shell's centre is the mean energy of the middle 80% of its filled states, over all its element's atoms, and its marks are the means around their 10% and 90% points. Its count includes its share of the bonds, so a formally empty shell has one too.", "Energies are from the Fermi level, and states are counted down to −12 eV. A shell may have gaps between its marks, so its centre is a mean and needn't be a level. Weight in a distant band can pull a mark far out, and the centre too.", "Densities of states are of both spins, and are converged to about 5%, except beside narrow peaks and in dips. Those at the Fermi level are averaged over about 0.1 eV, so beside a steep edge they take in its tail.", "The empty d shell of Ca is projected on for the shares, and not for the counts.", "The d shell of Ca is wide enough to take in part of the neighbours' states, so its weight at the Fermi level can be too high."], "caution": "Some of these results are doubtful; see the notes after them.", "structure": {"cell": {"a": 7.584, "b": 12.112, "c": 4.474}, "sites": [["Ca", "2a", 0, 0, 0], ["Ca", "4g", 0.1572, 0.2954, 0], ["Ca", "4h", 0.1784, 0.584, 0.5], ["Rh", "2c", 0, 0.5, 0], ["Pd", "4h", 0.0591, 0.8373, 0.5]], "relaxed_in": "r²SCAN", "starting_structure": "a calculated one from the Alexandria database"}, "values": {"filled_shells": {"Rh 4d": {"electrons_per_atom": 9.2, "centre_eV": -1.73, "lower_mark_eV": -2.1, "upper_mark_eV": -1.5}, "Pd 4d": {"electrons_per_atom": 9.7, "centre_eV": -2.67, "lower_mark_eV": -3.0, "upper_mark_eV": -2.2}}, "states_at_the_fermi_level_per_eV_per_atom": 0.48, "mean_states_per_eV_per_atom_in_ranges_from_the_fermi_level": {"−1.5 to 0 eV": 0.45, "−0.3 to 0 eV": 0.43, "0 to 0.3 eV": 0.47, "0 to 1.5 eV": 0.56}, "shares_at_the_fermi_level_percent": {"Ca 3d": 48, "Rh 4d": 5, "Pd 4d": 4, "the rest": 42}, "states_at_the_fermi_level_per_eV_per_atom_of_its_element": {"Ca 3d": 0.37, "Rh 4d": 0.19, "Pd 4d": 0.084}}, "ground_state": {"method": "r²SCAN", "program": "our DFT code", "energy_above_hull_meV_per_atom": 60, "magnetic_order": "none"}, "notes_on_the_results": {"notes": ["Within 1.5 eV of the Fermi level the density of states, per eV and atom and averaged over about 0.1 eV, is highest (2.15) at the lower end of that range. Within 1.5 eV of the Fermi level it is lowest (0.038) at −1.15 eV.", "The rest of the states lies in shells that aren't named, such as most elements' outer s, or in no orbital, as between the atoms. At the Fermi level it is so large that the named shells are a poor description. Most metals' empty p shells aren't projected on, so their neighbours' counts and shares take in part of that weight."]}, "run_times": {"this_property": ["Our DFT code, r²SCAN single point with density of states, 2 runs (16 atoms, 120 k-points, 810-point k-mesh for the density of states): 54 to 89 s each on 16 vCPUs (Intel Xeon).", "Of these, the runs added for the analysis of the shells (methods run: r²SCAN) used 14 vCPU-minutes.", "Of these, the runs added for the analysis of the Fermi level (methods run: r²SCAN) used 24 vCPU-minutes.", "A calculation may also rest on runs that weren't added for it."]}}